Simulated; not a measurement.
{"formula": "Fe2As", "space_group": "P4/nmm", "property": "relaxed structure and ground state", "method": {"name": "PBEsol", "program": "dft", "in_general": "The crystal is relaxed with density functional theory in a plane-wave PAW code, using PBEsol, a GGA functional, with spin. DFT starts from a learned potential's guess (PET-MAD or PET-OMat) where that lies near the starting structure, and from the starting structure too where the guess goes far. A few collinear magnetic orders are tried wherever a moment survives, and the relaxation keeps the starting symmetry unless such an order lowers it. All this is at 0 K, for perfectly ordered crystals, without zero-point energy, spin–orbit coupling, a Hubbard U or long-range dispersion forces."}, "structure": {"origin_choice": 2, "cell": {"a": 3.555, "c": 5.78}, "sites": [["Fe", "2a", 0.75, 0.25, 0], ["Fe", "2c", 0.25, 0.25, 0.3292], ["As", "2c", 0.25, 0.25, 0.7332]], "relaxed_in": "PBEsol", "starting_structure": "a measured one from the Crystallography Open Database", "before_relaxation": {"space_group": "P4/nmm", "origin_choice": 2, "cell": {"a": 3.627, "c": 5.973}, "sites": [["Fe", "2a", 0.75, 0.25, 0], ["Fe", "2c", 0.25, 0.25, 0.33], ["As", "2c", 0.25, 0.25, 0.735]]}}, "values": {"volume_Å3_per_atom": 12.17, "density_g_per_cm3": 8.49, "formation_energy_eV_per_atom": -0.107, "band_gap_eV": 0.0, "magnetic_order": "antiferromagnetic", "net_spin_moment_μB_per_formula_unit": 0.0, "largest_atomic_spin_moment_μB": 2.0}, "measured": ["Measured at an unlisted temperature: a = 3.627 Å and c = 5.973 Å (Arkiv foer Kemi, Mineralogi och Geologi, B 12, 1, 1935; COD 1011298). Cells that old were often given in kX units, and so may be 0.2% too short. The relaxed volume is 7.0% smaller. In the measured cell, the relaxed fractional coordinates put every atom within 0.02 Å of its measured place."], "notes_on_the_results": {"notes": ["Relaxed Fe₂As: space group P4/nmm, 6 atoms in the primitive cell, 12.17 Å³ per atom, 8.49 g/cm³", "Neighbours: Fe1 has 4 As at 2.35 Å and 8 Fe (4 at 2.51 and 4 at 2.60 Å) [FeAs₄ tetrahedron, angles 98 to 115°]. Fe2 has 5 As (1 at 2.33 and 4 at 2.54 Å) and 4 Fe at 2.60 Å. As has 9 Fe (1 at 2.33, 4 at 2.35 and 4 at 2.54 Å).", "DFT ends in this structure both from the starting structure and from a learned potential's guess.", "Formation energy: −0.107 eV per atom, from hcp Fe (space group P6_3/mmc, antiferromagnetic in PBEsol, unlike the real metal; PBEsol puts this form 37 meV per atom lower than bcc Fe) and grey As (space group R-3m).", "Magnetism: antiferromagnetic, with no net moment. Spins are parallel out to 2.60 Å, and opposed in all of the Fe2–Fe2 pairs at 3.20 Å and in none of the Fe1–Fe1 pairs at 3.55 Å. The spins form (001) layers 2.0 Å apart, three up and three down. The moments within atomic spheres, whose radii are about 0.4 of each atom's shortest bond and so grow with it, are Fe1 ±1.13, Fe2 ±2.00 μB.", "This is the lowest state found from 19 collinear starts. On the structure relaxed from parallel spins, rougher runs with fewer k-points give the states these energies in meV per Fe, by the share of pairs that are opposed: this order (none of Fe1–Fe1 at 2.53 Å, none of Fe1–Fe2 at 2.57 Å and all of Fe2–Fe2 at 3.26 Å), −9.7; parallel, 0; half of Fe1–Fe1 at 2.53 Å, 1/4 of Fe1–Fe2 at 2.57 Å and half of Fe2–Fe2 at 3.26 Å, +49. With each relaxed and with the full k-points, this state lies 13.1 meV per Fe below parallel spins. The list leaves out further states, from +50 up.", "Band gap (PBEsol): none, so it is a metal. The density of states at the Fermi level, averaged over about 0.1 eV, is 0.94 per eV per atom."]}, "run_times": {"this_calculation": ["PBEsol single point, 21 runs: from 4 s (6 atoms, 392 k-points, light settings) to 37 s (12 atoms, 588 k-points, spin-polarised) on 4 vCPUs, summing to 5.4 min.", "PBEsol relaxation, 2 runs (6 atoms, spin-polarised): 6 s (192 k-points, 5 steps) and 11 s (490 k-points, 7 steps) on 4 vCPUs.", "PBEsol relaxation, 3 runs (12 atoms, 256 k-points, spin-polarised): from 7 s (7 steps) to 17 s (10 steps) on 16 vCPUs (AMD EPYC), summing to 39 s.", "PBEsol single point, 5 runs (spin-polarised, light settings): from 9 s (12 atoms, 196 k-points) to 2.0 min (6 atoms, 384 k-points) on 4 vCPUs, summing to 3.3 min.", "PBEsol single point, 3 runs (12 atoms, spin-polarised, light settings): from 58 s (196 k-points) to 77 s (216 k-points) on 16 vCPUs, summing to 3.4 min.", "PBEsol single point, with its SCF unconverged (12 atoms, 250 k-points, spin-polarised, light settings): 3.5 min on 4 vCPUs (Intel Xeon).", "PBEsol single point with band energies (12 atoms, 588 k-points, bands at 156 k-points, spin-polarised): 11 s on 16 vCPUs (AMD EPYC).", "Together these used 2.0 vCPU-hours."]}}